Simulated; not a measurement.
{"formula": "Ru2PdZn9", "space_group": "P4/mmm", "property": "plasma frequency and Fermi velocity", "method": {"name": "r²SCAN", "program": "The DFT code and BoltzTraP2 26.3.1", "known_error": "In our tests on 28 metals, its plasma frequencies missed the measured ones by 13% in the median and were mostly too high, most of all in the magnets Fe and FeSn, at 1.7 and 2.6 times the measured."}, "notes": ["BoltzTraP2 interpolated the bands from 819 irreducible k-points. The sums over the Fermi surface are at 300 K, without spin–orbit coupling. The plasma frequency is Drude's, unscreened. All electrons are taken to have one mean free path λ, which isn't calculated. Correlations that make electrons heavier are left out."], "values": {"plasma_frequency_eV": 4.08, "rms_fermi_velocity_1e5_m_per_s": 4.1, "resistivity_times_mean_free_path_1e-16_ohm_m2": 13.7, "lowest_plasma_frequency_eV": 3.7, "highest_plasma_frequency_eV": 4.26, "resistivity_times_mean_free_path_along_best_axis_1e-16_ohm_m2": 12.8, "resistivity_times_mean_free_path_along_worst_axis_1e-16_ohm_m2": 15.8}, "structure": {"cell": {"a": 3.762, "c": 11.487}, "sites": [["Ru", "2g", 0, 0, 0.339], ["Pd", "1a", 0, 0, 0], ["Zn", "1c", 0.5, 0.5, 0], ["Zn", "2e", 0, 0.5, 0.5], ["Zn", "2h", 0.5, 0.5, 0.3316], ["Zn", "4i", 0, 0.5, 0.1705]], "relaxed_in": "r²SCAN", "starting_structure": "a calculated one from the Alexandria database"}, "ground_state": {"method": "r²SCAN", "program": "dft", "energy_above_hull_meV_per_atom": 25, "magnetic_order": "none"}, "notes_on_the_results": {"notes": ["The plasma frequency is 4.26 eV in the ab plane and 3.70 along c, with a root mean square of 4.08. On their own k-mesh, these sums have 0.51 states per eV and atom at the Fermi level.", "The resistivity times λ is 12.8 × 10⁻¹⁶ Ω m² in the ab plane and 15.8 along c, with a harmonic mean of 13.7."]}, "run_times": {"this_property": ["r²SCAN single point with band energies (12 atoms, 288 k-points, bands at 56 k-points): 21 s on 4 vCPUs (AMD EPYC).", "r²SCAN single point with band energies, 6 runs (12 atoms, 288 k-points): from 13 s (bands at 140 k-points) to 28 s (bands at 320 k-points) on 16 vCPUs (AMD EPYC), summing to 2.0 min.", "BoltzTraP2, band interpolation and Boltzmann transport, 4 runs (12 atoms, 8 bands): from 4 s (56 irreducible k-points) to 11 s (819 irreducible k-points) on 4 vCPUs (AMD EPYC), summing to 26 s.", "Together these used 35 vCPU-minutes."]}}